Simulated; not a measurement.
{"material": "FeSb₂", "family": "compounds of solder joints and wire bonds", "design": {"compound": "FeSb2", "pad": "Fe", "solder": "Sb"}, "formula": "FeSb2", "started_from": "a measured structure of the plain compound (Acta Chemica Scandinavica, 1969; Crystallography Open Database 9012543)", "space_group_of_that_start": "Pnnm", "method": "r²SCAN, at 0 K, with the cell and atoms relaxed and without spin–orbit coupling", "check_against_measurements": {"summary": "For plain compounds the change of volume passed its check against diffraction, where differences between two missed by 1.6 percentage points (root mean square, 106 crystals), or 2.1 for those of Fe and Co (19). Differences in the heat missed calorimetry's by 11 kJ for each mole of atoms on 44 crystals, and by 9 on 8 of Fe and Co. Young's modulus was compared with measurements on 15, one of them calculated in another structure, while Fe₃Al, tried later, gave no value. The energy above rivals is unchecked.", "properties": {"change of volume": {"bar": "met", "least_change_taken_as_resolved": "2.2 percentage points"}, "heat of reaction": {"bar": "missed, with an error in a change of 11 kJ for each mole of atoms, against a bar of 8 and 27 for predicting no change", "least_change_taken_as_resolved": "11.1 kJ/mol of atoms"}, "Young's modulus": {"bar": "missed, with an error in a ratio of a factor of 1.33, against a bar of 1.22 and 1.58 for predicting no change", "least_change_taken_as_resolved": "34%"}}}, "warnings": "The compound is in the lowest of the ordered structures that were tried, which isn't always the one that is known, and it may form only when hot or under pressure. Most measured compounds of Cu, Ni, Fe and Co give out more heat than is calculated, so a positive heat needn't mean that one doesn't form. The rivals are the elements and a list of binary compounds, calculated in the same way, with no solid solutions or ternary compounds. Phonons aren't tested.", "volume_change_on_forming_from_the_solid_elements_percent": -16.25, "heat_of_formation_kJ_per_mole_of_atoms": 7.71, "energy_above_its_rivals_kJ_per_mole_of_atoms": 7.71, "rivals_lowest_mixture_by_shares_of_the_atoms": {"Fe": 0.333, "Sb": 0.667}, "largest_move_of_an_atom_on_relaxing_angstrom": 0.07, "largest_strain_of_the_cells_shape_percent": 5.7, "passes_the_test_of_stability": true, "test_of_stability": "On relaxing, no atom moves by over 0.6 Å and the cell's shape strains by at most 12%. The crystal also lies at most 5 kJ for each mole of atoms above its rivals, or, if the compound without additives already lies above its own rivals, at most 5 kJ more than that.", "volume_cubic_angstrom_per_atom": 20.929, "density_g_per_cm3": 7.917, "structure_before_relaxing": {"cell_angstrom": [[5.833, 0.0, 0.0], [0.0, 6.538, 0.0], [0.0, 0.0, 3.197]], "symbols": ["Fe", "Fe", "Sb", "Sb", "Sb", "Sb"], "fractional_positions": [[0.0, 0.0, 0.0], [0.5, 0.5, 0.5], [0.1885, 0.3561, 0.0], [0.8115, 0.6439, 0.0], [0.6885, 0.1439, 0.5], [0.3115, 0.8561, 0.5]]}, "structure_after_relaxing": {"cell_angstrom": [[5.6656, 0.0, 0.0], [0.0, 6.4978, 0.0], [0.0, 0.0, 3.4111]], "symbols": ["Fe", "Fe", "Sb", "Sb", "Sb", "Sb"], "fractional_positions": [[0.0, 0.0, 0.0], [0.5, 0.5, 0.5], [0.20035, 0.35723, 0.0], [0.79965, 0.64277, 0.0], [0.70035, 0.14277, 0.5], [0.29965, 0.85723, 0.5]]}, "hill_moduli_GPa": {"young": 144.9, "bulk": 78.4, "shear": 60.8}, "elastic_constants_in_the_relaxed_structures_axes_GPa": [[165.4, 55.4, 61.2, 0.0, 0.0, 0.0], [55.4, 202.5, 29.4, 0.0, 0.0, 0.0], [61.2, 29.4, 91.9, 0.0, 0.0, 0.0], [0.0, 0.0, 0.0, 50.5, 0.0, 0.0], [0.0, 0.0, 0.0, 0.0, 83.7, 0.0], [0.0, 0.0, 0.0, 0.0, 0.0, 92.4]], "elasticity": "Voigt order xx, yy, zz, yz, xz, xy, with engineering shears, from stresses under strains of about 1% with the atoms relaxed. The moduli are Hill's means for random grains.", "moments_from_a_parallel_start_bohr_magnetons": [1.57, 1.57, -0.06, -0.06, -0.06, -0.06], "run_times": ["r²SCAN relaxation of the cell, 2 runs (6 atoms): 999 to 1,227 s each on 4 vCPUs (Intel Xeon).", "r²SCAN relaxation of the cell, 2 runs (6 atoms): 120 to 486 s each on 16 vCPUs (AMD EPYC, Intel Xeon).", "r²SCAN relaxation in a strained cell, 9 runs (6 atoms): 301 to 1,332 s each on 16 vCPUs (AMD EPYC, Intel Xeon)."]}